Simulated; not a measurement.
{"formula": "Ba4Bi3NiO12", "space_group": "Im-3m", "property": "altermagnetism and spin splitting", "method": {"name": "r²SCAN+U (U = 2.4 eV on Ni)", "program": "dft", "known_error": "Its classing of a given order agreed with a second analysis for all 137 antiferromagnets in our tests, so it is as sure as the calculated order and structure."}, "notes": ["In the calculated order, spins are opposed in all of the Ni–Ni pairs at 7.35 Å and in none at 8.48 Å. The real crystal's pattern can be another.", "The values leave out spin–orbit coupling.", "The remaining notes are on the crystal's structure and ground state.", "r²SCAN+U can choose the wrong magnetic order, or give one to a crystal that really has none."], "caution": "The crystal's structure or ground state is in some doubt; see the notes after the results.", "structure": {"cell": {"a": 8.484}, "sites": [["Ba", "8c", 0.25, 0.25, 0.25], ["Bi", "6b", 0, 0.5, 0.5], ["Ni", "2a", 0, 0, 0], ["O", "12d", 0.25, 0, 0.5], ["O", "12e", 0.2519, 0, 0]], "relaxed_in": "r²SCAN+U (U = 2.4 eV on Ni)", "starting_structure": "a calculated one from the Alexandria database"}, "values": {"is_altermagnet": false, "largest_spin_moment_within_a_sphere_μB": 1.69}, "ground_state": {"method": "r²SCAN+U", "program": "dft", "energy_above_hull_meV_per_atom": 17, "magnetic_order": "antiferromagnetic"}, "notes_on_the_results": {"notes": ["It isn't an altermagnet, since a translation takes one spin's atoms to the other's, which makes the two spins' bands the same at every k-point. None of the orders that were searched is one.", "The remaining notes are on the crystal's structure and ground state.", "The crystal comes out as a metal with its U, which suits insulators: a U favours moments, and an order of charges or orbitals that would open a gap can be missed."]}}